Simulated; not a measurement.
{"series": "Guests in place of Si at the coincidence interface of B20 CoSi(001) with TiN(001)", "what_changes": "the guest", "about": "These values are gathered from the members' own records, and the series may have further members that aren't given here. A pair of members is compared in the methods that have both. The methods disagree on it if two put it in opposite orders, each by more than any stated margin, and it's otherwise too close to tell if one is within that margin. Signs are counted likewise. A percentage is null where the mean size is within the margin. Agreement between methods doesn't show that they're right.", "quantities": [{"quantity": "segregation energy, in eV: the guest's lowest form at the interface less its lowest in the bulk, so negative where it's bound", "methods_and_checks": [{"for": ["Cl in place of Si"], "about": "r²SCAN relaxations, from a learned potential's search, with the other methods as single points on those structures, scaled to their own lattices. They're at 0 K, with one guest in a small periodic cell. A guest is kept to its named sort of site, in the bulk too, though it may prefer another. In our tests on 6 cases at interfaces, twice the area moved the lowest segregation energy by 0.04 eV on average (8% of the mean size, and at most 0.11 eV), and the change in the work of separation by 0.07 eV on average (8% of the mean size, and at most 0.18 eV). Harder searches on other potentials found a form over 0.05 eV lower, in the bulk or at the interface, in none of 20 random cases, and on the faces in 4 of 20. None of those tests had a compound wire or SiO2. Too few measurements could be compared to pass or fail our segregation energies at interfaces. Against the only one, a loosely measured enthalpy at Al's interface with Al₂O₃, r²SCAN bound the guest too weakly, by 57% of the measured size."}, {"for": ["Co in place of Si"], "about": "r²SCAN relaxations, from a learned potential's search, with the other methods as single points on those structures, scaled to their own lattices. They're at 0 K, with one guest in a small periodic cell. A guest is kept to its named sort of site, in the bulk too, though it may prefer another. In our tests on 6 cases at interfaces, twice the area moved the lowest segregation energy by 0.04 eV on average (8% of the mean size, and at most 0.11 eV), and the change in the work of separation by 0.07 eV on average (8% of the mean size, and at most 0.18 eV). Harder searches on other potentials found a form over 0.05 eV lower, in the bulk or at the interface, in none of 20 random cases, and on the faces in 4 of 20. None of those tests had a compound wire or SiO2. Too few measurements could be compared to pass or fail our segregation energies at interfaces. Against the only one, a loosely measured enthalpy at Al's interface with Al₂O₃, r²SCAN bound the guest too weakly, by 57% of the measured size."}], "members": [{"member": "Cl in place of Si", "note": "r²SCAN gives CoSi moments here that are probably that functional's error, and which have moved its values at such interfaces by up to about 30%. So the other methods are the better guide. In r²SCAN, at the interface, the cell without the guest is magnetic, which may be an artefact.", "r²SCAN": -3.22, "PBEsol": -2.76, "RPBE": -2.89}, {"member": "Co in place of Si", "note": "r²SCAN gives CoSi moments here that are probably that functional's error, and which have moved its values at such interfaces by up to about 30%. So the other methods are the better guide. In r²SCAN, at the interface, the cell without the guest is magnetic, which may be an artefact.", "r²SCAN": -1.03, "PBEsol": -1.3, "RPBE": -1.06}], "agreement": {"margin": 0.05, "PBEsol against r²SCAN": {"on_each_member's_sign": {"agree": 2, "disagree": 0}, "on_each_pair's_order": {"agree": 1, "disagree": 0}, "mean_difference": 0.095, "mean_absolute_difference_as_percent_of_the_mean_size": 17.2, "mean_absolute_difference_in_changes_between_members_as_percent_of_their_mean_size": 33.3}, "RPBE against r²SCAN": {"on_each_member's_sign": {"agree": 2, "disagree": 0}, "on_each_pair's_order": {"agree": 1, "disagree": 0}, "mean_difference": 0.15, "mean_absolute_difference_as_percent_of_the_mean_size": 8.5, "mean_absolute_difference_in_changes_between_members_as_percent_of_their_mean_size": 16.4}}}, {"quantity": "change in the ideal work of separation, in eV for each guest, when the interface is parted into two free faces, with the guest on the face of the wire", "methods_and_checks": [{"for": ["Cl in place of Si"], "about": "r²SCAN relaxations, from a learned potential's search, with the other methods as single points on those structures, scaled to their own lattices. They're at 0 K, with one guest in a small periodic cell. A guest is kept to its named sort of site, in the bulk too, though it may prefer another. In our tests on 6 cases at interfaces, twice the area moved the lowest segregation energy by 0.04 eV on average (8% of the mean size, and at most 0.11 eV), and the change in the work of separation by 0.07 eV on average (8% of the mean size, and at most 0.18 eV). Harder searches on other potentials found a form over 0.05 eV lower, in the bulk or at the interface, in none of 20 random cases, and on the faces in 4 of 20. None of those tests had a compound wire or SiO2. This sort missed its lab check, of the sign of a guest's effect on adhesion. With the guest in the lowest form that counted on either face, r²SCAN (in some cases r²SCAN+rVV10) had the right sign in 12 of 13 cases where it lowers a measured adhesion, and in 6 of 11 where it raises one (3 of 11 before we found values on oxides' faces unsound, and stopped counting them). With the guest kept on the wire's face those were 9 of 13 and 9 of 11. Most of the measurements are loose, and a bare face can be far more reactive than a real one."}, {"for": ["Co in place of Si"], "about": "r²SCAN relaxations, from a learned potential's search, with the other methods as single points on those structures, scaled to their own lattices. They're at 0 K, with one guest in a small periodic cell. A guest is kept to its named sort of site, in the bulk too, though it may prefer another. In our tests on 6 cases at interfaces, twice the area moved the lowest segregation energy by 0.04 eV on average (8% of the mean size, and at most 0.11 eV), and the change in the work of separation by 0.07 eV on average (8% of the mean size, and at most 0.18 eV). Harder searches on other potentials found a form over 0.05 eV lower, in the bulk or at the interface, in none of 20 random cases, and on the faces in 4 of 20. None of those tests had a compound wire or SiO2. This sort missed its lab check, of the sign of a guest's effect on adhesion. With the guest in the lowest form that counted on either face, r²SCAN (in some cases r²SCAN+rVV10) had the right sign in 12 of 13 cases where it lowers a measured adhesion, and in 6 of 11 where it raises one (3 of 11 before we found values on oxides' faces unsound, and stopped counting them). With the guest kept on the wire's face those were 9 of 13 and 9 of 11. Most of the measurements are loose, and a bare face can be far more reactive than a real one."}], "members": [{"member": "Cl in place of Si", "note": "r²SCAN gives CoSi moments here that are probably that functional's error, and which have moved its values at such interfaces by up to about 30%. So the other methods are the better guide. In r²SCAN, at the interface, the cell without the guest is magnetic, which may be an artefact. In r²SCAN and RPBE, on the faces, the cell without the guest is magnetic, which may be an artefact.", "r²SCAN": -2.1, "PBEsol": -1.69, "RPBE": -1.85}, {"member": "Co in place of Si", "note": "r²SCAN gives CoSi moments here that are probably that functional's error, and which have moved its values at such interfaces by up to about 30%. So the other methods are the better guide. In r²SCAN, at the interface, the cell without the guest is magnetic, which may be an artefact. In r²SCAN and RPBE, on the faces, the cell without the guest is magnetic, which may be an artefact. In r²SCAN, on the faces, the final single point has forces of up to 0.95 eV/Å, so the form may lie somewhat lower.", "r²SCAN": 0.75, "PBEsol": 1.02, "RPBE": 0.76}], "agreement": {"margin": 0.05, "PBEsol against r²SCAN": {"on_each_member's_sign": {"agree": 2, "disagree": 0}, "on_each_pair's_order": {"agree": 1, "disagree": 0}, "mean_difference": 0.34, "mean_absolute_difference_as_percent_of_the_mean_size": 23.9, "mean_absolute_difference_in_changes_between_members_as_percent_of_their_mean_size": 4.9}, "RPBE against r²SCAN": {"on_each_member's_sign": {"agree": 2, "disagree": 0}, "on_each_pair's_order": {"agree": 1, "disagree": 0}, "mean_difference": 0.13, "mean_absolute_difference_as_percent_of_the_mean_size": 9.1, "mean_absolute_difference_in_changes_between_members_as_percent_of_their_mean_size": 8.4}}}, {"quantity": "change in the ideal work of separation, in eV for each guest, when the interface is parted into two free faces, with the guest on the face of the other material", "methods_and_checks": [{"for": ["Cl in place of Si"], "about": "r²SCAN relaxations, from a learned potential's search, with the other methods as single points on those structures, scaled to their own lattices. They're at 0 K, with one guest in a small periodic cell. A guest is kept to its named sort of site, in the bulk too, though it may prefer another. In our tests on 6 cases at interfaces, twice the area moved the lowest segregation energy by 0.04 eV on average (8% of the mean size, and at most 0.11 eV), and the change in the work of separation by 0.07 eV on average (8% of the mean size, and at most 0.18 eV). Harder searches on other potentials found a form over 0.05 eV lower, in the bulk or at the interface, in none of 20 random cases, and on the faces in 4 of 20. None of those tests had a compound wire or SiO2. This sort missed its lab check, of the sign of a guest's effect on adhesion. With the guest in the lowest form that counted on either face, r²SCAN (in some cases r²SCAN+rVV10) had the right sign in 12 of 13 cases where it lowers a measured adhesion, and in 6 of 11 where it raises one (3 of 11 before we found values on oxides' faces unsound, and stopped counting them). With the guest kept on the wire's face those were 9 of 13 and 9 of 11. Most of the measurements are loose, and a bare face can be far more reactive than a real one."}, {"for": ["Co in place of Si"], "about": "r²SCAN relaxations, from a learned potential's search, with the other methods as single points on those structures, scaled to their own lattices. They're at 0 K, with one guest in a small periodic cell. A guest is kept to its named sort of site, in the bulk too, though it may prefer another. In our tests on 6 cases at interfaces, twice the area moved the lowest segregation energy by 0.04 eV on average (8% of the mean size, and at most 0.11 eV), and the change in the work of separation by 0.07 eV on average (8% of the mean size, and at most 0.18 eV). Harder searches on other potentials found a form over 0.05 eV lower, in the bulk or at the interface, in none of 20 random cases, and on the faces in 4 of 20. None of those tests had a compound wire or SiO2. This sort missed its lab check, of the sign of a guest's effect on adhesion. With the guest in the lowest form that counted on either face, r²SCAN (in some cases r²SCAN+rVV10) had the right sign in 12 of 13 cases where it lowers a measured adhesion, and in 6 of 11 where it raises one (3 of 11 before we found values on oxides' faces unsound, and stopped counting them). With the guest kept on the wire's face those were 9 of 13 and 9 of 11. Most of the measurements are loose, and a bare face can be far more reactive than a real one."}], "members": [{"member": "Cl in place of Si", "note": "r²SCAN gives CoSi moments here that are probably that functional's error, and which have moved its values at such interfaces by up to about 30%. So the other methods are the better guide. In r²SCAN, at the interface, the cell without the guest is magnetic, which may be an artefact. In r²SCAN and RPBE, on the faces, the cell without the guest is magnetic, which may be an artefact.", "r²SCAN": -2.01, "PBEsol": -1.09, "RPBE": -1.77}, {"member": "Co in place of Si", "note": "r²SCAN gives CoSi moments here that are probably that functional's error, and which have moved its values at such interfaces by up to about 30%. So the other methods are the better guide. In r²SCAN, at the interface, the cell without the guest is magnetic, which may be an artefact. In r²SCAN and RPBE, on the faces, the cell without the guest is magnetic, which may be an artefact. In r²SCAN, on the faces, the final single point has forces of up to 0.95 eV/Å, so the form may lie somewhat lower.", "r²SCAN": 4.17, "PBEsol": 4.89, "RPBE": 4.11}], "agreement": {"margin": 0.05, "PBEsol against r²SCAN": {"on_each_member's_sign": {"agree": 2, "disagree": 0}, "on_each_pair's_order": {"agree": 1, "disagree": 0}, "mean_difference": 0.82, "mean_absolute_difference_as_percent_of_the_mean_size": 26.5, "mean_absolute_difference_in_changes_between_members_as_percent_of_their_mean_size": 3.2}, "RPBE against r²SCAN": {"on_each_member's_sign": {"agree": 2, "disagree": 0}, "on_each_pair's_order": {"agree": 1, "disagree": 0}, "mean_difference": 0.09, "mean_absolute_difference_as_percent_of_the_mean_size": 4.9, "mean_absolute_difference_in_changes_between_members_as_percent_of_their_mean_size": 4.9}}}]}